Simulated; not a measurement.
{"formula": "LiAgCl4", "space_group": "C2/c", "property": "electric field gradients and quadrupole couplings", "method": {"name": "r²SCAN+rVV10", "program": "dft", "known_error": "In our tests on 74 crystals, 83 quadrupole couplings of various elements lay typically 10% from the measured ones, and within 25% four times in five, though small ones can be far off."}, "notes": ["The gradients are for atoms at rest. Vzz is the tensor's principal value of largest size. A coupling is the size of eQVzz/h, for the isotope's tabulated quadrupole moment Q (Stone, IAEA, INDC(NDS)-0833, 2021). A site's number counts its element's sites in the structure's order."], "caution": "The crystal's structure or ground state is in some doubt; see the notes after the results.", "values": {"sites": {"Li": {"Vzz_1e21_V_per_m2": 0.015, "asymmetry": 0.15, "isotope": "7Li", "quadrupole_coupling_size_MHz": 0.015, "highest_NQR_line_MHz": 0.007}, "Ag": {"Vzz_1e21_V_per_m2": -10.7, "asymmetry": 0.03}, "Cl1": {"Vzz_1e21_V_per_m2": 25.8, "asymmetry": 0.14, "Vzz_axis": "towards a neighbouring Ag", "isotope": "35Cl", "quadrupole_coupling_size_MHz": 51.0, "highest_NQR_line_MHz": 25.6}, "Cl2": {"Vzz_1e21_V_per_m2": 24.4, "asymmetry": 0.09, "Vzz_axis": "towards a neighbouring Ag", "isotope": "35Cl", "quadrupole_coupling_size_MHz": 48.2, "highest_NQR_line_MHz": 24.1}}}, "structure": {"cell": {"a": 12.552, "b": 3.787, "c": 12.467, "beta": 117}, "sites": [["Li", "4e", 0, 0.4486, 0.25], ["Ag", "4a", 0, 0, 0], ["Cl", "8f", 0.1148, 0.0371, 0.8975], ["Cl", "8f", 0.1348, 0.3645, 0.1519]], "relaxed_in": "r²SCAN+rVV10", "starting_structure": "a calculated one, made by putting other elements into a structure from the Materials Project or the Crystallography Open Database and relaxing it with the learned potential PET-OMat"}, "ground_state": {"method": "r²SCAN+rVV10", "program": "dft", "energy_above_hull_meV_per_atom": 17, "magnetic_order": "none"}, "notes_on_the_results": {"notes": ["By Löwdin's projections, Cl1's p orbital along the axis of Vzz holds 1.54 electrons, and the two across it 1.96 each on average; Cl2's p orbital along the axis of Vzz holds 1.55 electrons, and the two across it 1.94 each on average. These counts move charge from anions to cations, so they compare only between sites with like neighbours, and to about 0.03 electron. In our tests such counts followed large changes of a gradient, but not always those of about 10%.", "The remaining notes are on the crystal's structure and ground state.", "At its size, the gap in r²SCAN+rVV10 is typically 20 to 40% too narrow, by our tests, and can be under half the real one."]}, "run_times": {"this_property": ["r²SCAN+rVV10 single point with electric field gradients (12 atoms, 180 k-points): 8 s on 16 vCPUs (Intel Xeon).", "r²SCAN+rVV10 single point (12 atoms, 180 k-points): 10 s on 16 vCPUs (Intel Xeon).", "Together these used 4.8 vCPU-minutes."]}}